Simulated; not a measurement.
{"formula": "LaNb4S8", "space_group": "C2/m", "property": "Bader charges", "method": {"name": "r²SCAN, with Bader's analysis of the density", "program": "our DFT code", "known_error": "In our tests on over 100 crystals, our DFT code's and VASP's mean charges of an element differed by 0.01 e in the median, and by about 0.3 e at most, in perchlorates, where our DFT code's match a calculation with all the electrons."}, "notes": ["Sites are numbered by element in the order of the structure's list, and are given only where an element's atoms differ by 0.05 e or more.", "A Bader charge is not an oxidation state: in a salt it's usually smaller, and in an alloy it also counts how the atoms share the space.", "Our own script averages the atoms' charges, and gives any maximum of the density on a bond between two like atoms of a non-metal or metalloid to those atoms.", "Electrons between the atoms, as in an electride, count as an atom's unless the density has a maximum there."], "caution": "The crystal's structure or ground state is in some doubt; see the notes after the results.", "values": {"mean_charges_e": {"La": 1.98, "Nb": 1.62, "S": -1.06}, "charges_of_unlike_sites_e": {"Nb1": 1.56, "Nb2": 1.69, "S1": -1.1, "S2": -0.98, "S3": -1.08}, "mean_basin_volumes_Å3": {"La": 23.0, "Nb": 12.9, "S": 26.8}}, "structure": {"cell": {"a": 11.881, "b": 6.938, "c": 8.856, "beta": 127.45}, "sites": [["La", "2a", 0, 0, 0], ["Nb", "4h", 0, 0.2961, 0.5], ["Nb", "4i", 0.2805, 0, 0.5112], ["S", "4i", 0.0063, 0, 0.3253], ["S", "4i", 0.4639, 0, 0.2462], ["S", "8j", 0.2344, 0.2511, 0.2834]], "relaxed_in": "r²SCAN", "starting_structure": "a calculated one from the Alexandria database"}, "ground_state": {"method": "r²SCAN", "program": "our DFT code", "energy_above_hull_meV_per_atom": 100, "magnetic_order": "ferromagnetic", "kind_of_order_is_decided_in_this_method": false}, "notes_on_the_results": {"notes": ["The remaining notes are on the crystal's structure and ground state.", "The magnetic order is undecided, since a rougher run with opposed spins, which are slight within the atomic spheres, ended near or below parallel spins and wasn't followed up. DFT often gives a metal weak moments that the real one lacks, so this one's may not be real."]}, "run_times": {"this_property": ["Our DFT code, r²SCAN single point with Bader charges (13 atoms, 294 k-points, spin-polarised): 97 s on 16 vCPUs (AMD EPYC)."]}}